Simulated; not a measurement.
{"formula": "La2RuInC", "space_group": "P4/mmm", "property": "Mössbauer parameters", "of": {"nucleus": "99Ru"}, "method": {"name": "r²SCAN", "program": "dft", "known_error": "In our tests its isomer shifts missed 11 measured ones by 0.06 mm/s on average, of a range of 1.9."}, "notes": ["The parameters are for atoms at rest. Velocities are for the γ ray of 89.4 keV. The coupling is eQVzz, for the excited level's tabulated quadrupole moment Q of +231 mb (Stone, IAEA, INDC(NDS)-0833, 2021).", "The isomer shift is against Ru metal, from the density at the nucleus by a straight line that is fitted to the measured shifts of 11 sites. Four of those are complex ions, which we calculated in salts of our own choice. We haven't compared this nucleus's calculated couplings with measured ones.", "Spin–orbit coupling is left out, which can move the gradients at and beside In. In our tests it moved some heavy elements' by next to nothing, and Bi's in Bi₂Se₃ by over half."], "values": {"sites": {"Ru": {"isomer_shift_mm_per_s": -0.11, "quadrupole_coupling_mm_per_s": -1.96, "Vzz_1e21_V_per_m2": -25.3, "asymmetry": 0, "Vzz_axis": "along c (towards a neighbouring C)"}}}, "structure": {"cell": {"a": 5.435, "c": 3.933}, "sites": [["La", "2e", 0, 0.5, 0.5], ["Ru", "1a", 0, 0, 0], ["In", "1c", 0.5, 0.5, 0], ["C", "1b", 0, 0, 0.5]], "relaxed_in": "r²SCAN", "starting_structure": "a calculated one from the Alexandria database"}, "ground_state": {"method": "r²SCAN", "program": "dft", "energy_above_hull_meV_per_atom": 83, "magnetic_order": "none"}, "notes_on_the_results": {"notes": ["By Löwdin's projections, Ru's d orbitals hold 7.13 electrons, and dxy + dx²−y² − (dxz + dyz)/2 − dz² is +0.59, with z along the axis of Vzz. These counts move charge from anions to cations, so they compare only between sites with like neighbours, and to about 0.03 electron. A positive imbalance makes Vzz more positive, but uneven p orbitals, which aren't counted, often outweigh it."]}, "run_times": {"this_property": ["r²SCAN single point with electric field gradients, 2 runs (5 atoms): 24 s (1,568 k-points) and 39 s (3,388 k-points) on 4 vCPUs (Intel Xeon).", "r²SCAN single point (5 atoms, 784 k-points): 18 s on 4 vCPUs (Intel Xeon).", "Together these used 5.4 vCPU-minutes."]}}